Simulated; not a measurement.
{"formula": "PbCrReO6", "space_group": "P312", "property": "band gap", "method": {"name": "HSE06, without phonons or spin–orbit coupling, but for the values that name the coupling", "program": "dft", "known_error": "In our tests on 44 magnetic insulators of 3d metals, HSE06 missed the measured gap, mostly an edge of absorption, by 0.7 eV on average, and was usually too wide."}, "notes": ["Whether the gap is direct is judged in the zone of the magnetic cell, which is 4 times as large as the crystal's primitive cell and folds its bands.", "That is with the moments along c, and is only an estimate, since a magnet's band edges may be other states in the two methods.", "The remaining notes are on the crystal's structure and ground state.", "r²SCAN+U can choose the wrong magnetic order, or give one to a crystal that really has none."], "caution": "The crystal's structure or ground state is in some doubt; see the notes after the results.", "values": {"band_gap_eV": 1.82, "gap_type": "indirect", "least_direct_gap_eV": 1.9, "band_gap_with_spin_orbit_eV": 1.61, "sizes_of_the_largest_moments_within_atomic_spheres_μB": {"Cr": 2.42}}, "structure": {"cell": {"a": 5.157, "c": 5.251}, "sites": [["Pb", "1a", 0, 0, 0], ["Cr", "1d", "1/3", "2/3", 0.5], ["Re", "1f", "2/3", "1/3", 0.5], ["O", "6l", 0.39, 0.0129, 0.7018]], "relaxed_in": "r²SCAN+U (U = 1 eV on Cr)", "starting_structure": "a calculated one from the Alexandria database"}, "ground_state": {"method": "r²SCAN+U", "program": "dft", "energy_above_hull_meV_per_atom": 44, "band_gap_eV": 1.22, "band_gap_with_spin_orbit_eV": 1.0, "magnetic_order": "antiferromagnetic"}, "notes_on_the_results": {"notes": ["The gap with spin–orbit coupling is HSE06's, less the 0.21 eV that the coupling takes from the gap in r²SCAN+U on this structure.", "The remaining notes are on the crystal's structure and ground state.", "The ground state's band edges weren't searched for again with spin–orbit coupling, so its gap with that may be too wide."]}, "run_times": {"this_property": ["HSE06 single point with band energies (36 atoms, 16 k-points, bands at 4 k-points, spin-polarised): 3.2 min on 16 vCPUs (Intel Xeon)."]}}